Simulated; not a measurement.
{"formula": "PbCo2(HPO3)3", "space_group": "Cm", "property": "surface energy and band edges", "of": {"face": "(0 0 1)", "terminations": ["half a plane of Pb, with 3 O at 1.90 Å beneath it as cut", "half a plane of Pb, with 3 O at 1.09 Å beneath it as cut"]}, "method": {"name": "r²SCAN+U (U = 2.3 eV on Co) on a slab", "program": "dft"}, "notes": ["The cut leaves half of one plane on each side, and a face that ends in a whole plane can have very different values.", "The cut breaks 6.1 Pb–O (2.48 to 2.49 Å) bonds per nm², besides 12.2 Pb–O (2.86 to 2.90 Å) contacts, for the two new faces together.", "The slab's two sides differ, so its energy and stress are their means, and any pair of numbers is in the order of the terminations.", "With a U, the d or f electrons at a face may have several states, and no other was sought.", "The slab is bare and stoichiometric. A learned potential (PET-OMat) chose its cut.", "The values leave out spin–orbit coupling.", "The remaining notes are on the crystal's structure and ground state.", "In our tests on oxides, the gap in r²SCAN with a U missed measured ones by 0.5 eV on average, and was about as often too wide as too narrow.", "r²SCAN+U can choose the wrong magnetic order, or give one to a crystal that really has none.", "With a U, an order of the d orbitals can distort a crystal far more than it really does."], "caution": "Some of these results are doubtful; see the notes after them.", "structure": {"cell": {"a": 9.234, "b": 5.329, "c": 9.027, "beta": 110.12}, "sites": [["Pb", "2a", 0, 0, 0], ["Co", "2a", 0.1275, 0, 0.3847], ["Co", "2a", 0.2406, 0, 0.7239], ["H", "2a", 0.4787, 0, 0.436], ["H", "2a", 0.5508, 0, 0.6505], ["H", "2a", 0.7778, 0, 0.3373], ["P", "2a", 0.4241, 0, 0.2713], ["P", "2a", 0.6064, 0, 0.8148], ["P", "2a", 0.8325, 0, 0.5021], ["O", "2a", 0.0087, 0, 0.5531], ["O", "2a", 0.2484, 0, 0.2227], ["O", "2a", 0.4686, 0, 0.8719], ["O", "4b", 0.205, 0.2645, 0.8712], ["O", "4b", 0.2681, 0.2604, 0.5511], ["O", "4b", 0.4892, 0.2399, 0.2245]], "relaxed_in": "r²SCAN+U (U = 2.3 eV on Co)", "starting_structure": "a measured one from the Crystallography Open Database", "slab": {"atoms": 108, "thickness_A": 25.4, "surface_cell": {"a": 5.33, "b": 9.23, "gamma": 90.0}}}, "values": {"mean_surface_energy_J_per_m2": null, "ionisation_energy_eV": null, "electron_affinity_eV": null}, "ground_state": {"method": "r²SCAN+U", "program": "dft", "energy_above_hull_meV_per_atom": 14, "magnetic_order": "antiferromagnetic"}, "notes_on_the_results": {"notes": ["As cut, the slab has an electric field inside, from a polar cut or from charge that passes between its sides, and it wasn't relaxed. Another termination of this face needn't have one. Such a field tilts a slab's levels, and makes its energy depend on its thickness. So its figures are unreliable, and none is given as a value.", "The remaining notes are on the crystal's structure and ground state.", "The crystal's structure is within 0.1 Å of space group R3m.", "The crystal's relaxation began in space group R3m with 18 atoms in the primitive cell, and didn't keep that symmetry.", "The lowest calculated mixture of competing phases rests on the fitted energy of Co, with which that metal's compounds are usually off by 0.1 eV for each of its atoms, and seldom by over 0.3. Alloys and other metal-rich compounds of Co are left out in r²SCAN+U, and one of them might lower the mixture."], "on_the_method": {"known_error": "None applies, since it gives no value."}}, "run_times": {"this_property": ["The learned potential PET-OMat, first guess at the structure, which DFT may not use (36 atoms): 18 s on 4 vCPUs (AMD EPYC).", "The learned potential PET-OMat, screening and relaxations of candidate slabs, 10 runs: from 8 s (at most 96 atoms) to 19 min (at most 200 atoms, 9 faces) on 16 vCPUs, summing to 49 min.", "r²SCAN+U single point, 25 runs (spin-polarised): from 22 s (36 atoms, 60 k-points) to 22 min (108 atoms, 55 k-points, cell with vacuum) on 16 vCPUs (AMD EPYC), summing to 2.6 h.", "r²SCAN+U single point, 2 runs (180 atoms, 33 k-points, spin-polarised, cell with vacuum): 27 min each on 32 vCPUs (AMD EPYC).", "r²SCAN+U relaxation in a fixed cell, 5 runs (spin-polarised): from 61 s (36 atoms, 28 k-points, 7 steps) to 21 min (144 atoms, 2 k-points, cell with vacuum, 27 steps) on 16 vCPUs (AMD EPYC), summing to 55 min.", "r²SCAN+U single point with band energies, 2 runs (spin-polarised): 12 s (36 atoms, 16 k-points, bands at 1 k-point) and 10 min (180 atoms, 4 k-points, bands at 14 k-points, cell with vacuum) on 16 vCPUs (AMD EPYC).", "r²SCAN+U single point with band energies (36 atoms, 12 k-points, bands at 1 k-point, spin-polarised): 21 s on 4 vCPUs (AMD EPYC).", "HSE06 single point with band energies (36 atoms, 12 k-points, bands at 1 k-point, spin-polarised): 78 s on 16 vCPUs (AMD EPYC).", "HSE06 single point, with its SCF unconverged (108 atoms, 3 k-points, spin-polarised, cell with vacuum): 20 min on 32 vCPUs (AMD EPYC).", "HSE06 single point (108 atoms, 3 k-points, spin-polarised, cell with vacuum): 3.1 h on 32 vCPUs (AMD EPYC).", "Together these used 212 vCPU-hours.", "These runs were for 8 cuts of its faces together."]}}